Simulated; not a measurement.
{"formula": "Rb3NaW2O8", "space_group": "P-3m1", "property": "elastic stiffness", "method": {"name": "r²SCAN, from the stresses under strains of about 1% with the atoms relaxed, at 0 K", "program": "dft", "known_error": "In our tests of r²SCAN on semiconductors and insulators without moments, the bulk modulus was typically 6% from the measured one (167 crystals), and the shear modulus 4%, mostly too high (57)."}, "notes": ["The constants are the independent ones, in Voigt's notation, with x along a and y in the plane of a and b.", "The first three moduli are a polycrystal's, as Hill's means of Reuss's and Voigt's bounds, and they give the sound speeds and the Debye temperature. The hydrostatic bulk modulus is a single crystal's, in the limit of zero pressure. The minimum conductivity is Cahill's estimate of what vibrations alone would carry in the same solid fully disordered, at high temperature, and isn't the crystal's.", "An elastically stable crystal can still have unstable vibrations.", "The values leave out spin–orbit coupling.", "The remaining notes are on the crystal's structure and ground state.", "In a wide-gap oxide of Ti, V, Nb, Ta, Mo or W, the gap in r²SCAN is typically 0 to 15% below the measured edge of absorption, by our tests."], "values": {"bulk_modulus_GPa": 29.3, "shear_modulus_GPa": 16.3, "young_modulus_GPa": 41.3, "poisson_ratio": 0.26, "elastically_stable": true, "elastic_constants_GPa": {"C11": 51.3, "C12": 19.6, "C13": 9.8, "C33": 85.5, "C44": 11.5, "C14": 1.4}, "density_g_per_cm3": 4.98, "hydrostatic_bulk_modulus_GPa": 29.0, "bulk_modulus_bounds_GPa": [29.0, 29.6], "shear_modulus_bounds_GPa": [15.0, 17.7], "universal_anisotropy_index": 0.93, "bulk_over_shear_modulus": 1.79, "young_moduli_along_x_y_z_GPa": [43.1, 43.1, 82.8], "linear_compressibilities_along_x_y_z_per_TPa": [12.9, 12.9, 8.74], "longitudinal_sound_speed_km_per_s": 3.2, "transverse_sound_speed_km_per_s": 1.81, "mean_sound_speed_km_per_s": 2.01, "debye_temperature_K": 227, "minimum_lattice_thermal_conductivity_W_per_m_K": 0.54}, "structure": {"cell": {"a": 6.148, "c": 7.902}, "sites": [["Rb", "1a", 0, 0, 0], ["Rb", "2d", "1/3", "2/3", 0.3422], ["Na", "1b", 0, 0, 0.5], ["W", "2d", "1/3", "2/3", 0.7778], ["O", "2d", "1/3", "2/3", 0.0018], ["O", "6i", 0.1771, 0.8229, 0.6958]], "relaxed_in": "r²SCAN", "starting_structure": "a calculated one from the Materials Project"}, "ground_state": {"method": "r²SCAN", "program": "dft", "energy_above_hull_meV_per_atom": 1, "magnetic_order": "none"}, "run_times": {"this_property": ["r²SCAN relaxation in a fixed cell for the elastic constants, 5 runs (14 atoms, 100 k-points): from 9 s (4 steps) to 18 s (5 steps) on 16 vCPUs (AMD EPYC), summing to 69 s."]}}